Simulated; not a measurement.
{"formula": "CaCrTeO6", "space_group": "P-31c", "property": "Bader charges", "method": {"name": "r²SCAN, with Bader's analysis of the density", "program": "our DFT code", "known_error": "In our tests on over 100 crystals, our DFT code's and VASP's mean charges of an element differed by 0.01 e in the median, and by about 0.3 e at most, in perchlorates, where our DFT code's match a calculation with all the electrons."}, "notes": ["Sites are numbered by element in the order of the structure's list, and are given only where an element's atoms differ by 0.05 e or more.", "A range is over the atoms of one site, which the magnetic order or its distortion makes unlike.", "A Bader charge is not an oxidation state: in a salt it's usually smaller, and in an alloy it also counts how the atoms share the space.", "Our own script averages the atoms' charges, and gives any maximum of the density on a bond between two like atoms of a non-metal or metalloid to those atoms.", "The values leave out spin–orbit coupling.", "The remaining notes are on the crystal's structure and ground state.", "r²SCAN can choose the wrong magnetic order, or give one to a crystal that really has none."], "caution": "The crystal's structure or ground state is in some doubt; see the notes after the results.", "values": {"mean_charges_e": {"Ca": 1.69, "Cr": 2.08, "Te": 3.41, "O": -1.2}, "charges_of_unlike_sites_e": {"O": {"from": -1.22, "to": -1.15}}, "mean_basin_volumes_Å3": {"Ca": 12.4, "Cr": 6.8, "Te": 8.6, "O": 14.2}}, "structure": {"cell": {"a": 5.083, "c": 10.082}, "sites": [["Ca", "2b", 0, 0, 0], ["Cr", "2c", "1/3", "2/3", 0.25], ["Te", "2d", "2/3", "1/3", 0.25], ["O", "12i", -0.0021, 0.373, 0.6444]], "relaxed_in": "r²SCAN", "starting_structure": "a calculated one from the Alexandria database"}, "ground_state": {"method": "r²SCAN", "program": "our DFT code", "energy_above_hull_meV_per_atom": 17, "magnetic_order": "antiferromagnetic"}, "notes_on_the_results": {"notes": ["The remaining notes are on the crystal's structure and ground state.", "In its magnetic order, a distortion strains the crystal by up to 1.7% and shifts atoms by up to 0.06 Å, which is averaged out in the structure that is given.", "Without a U, the gap in r²SCAN of a compound with moments on an open d shell can be several times too narrow."]}, "run_times": {"this_property": ["Our DFT code, r²SCAN single point with Bader charges (36 atoms, 112 k-points, spin-polarised): 78 s on 16 vCPUs (AMD EPYC)."]}}